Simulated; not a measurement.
{"material": "amorphous SiO₂/largely crystalline HfO₂ with an oxide layer of 50% Ge and 50% Sr, at 3.6×10¹⁴ cations/cm²", "family": "thinner and thicker dipole layers between amorphous silica and largely crystalline hafnia", "design": {"dopant": "Sr", "codopant": "Ge", "share": 50, "cations": 4}, "added_cations_1e14_per_cm2": {"Ge": 1.81, "Sr": 1.81}, "method": "Learned potentials made this structure. NEP89 quenched the two films, and PET-MAD relaxed them, and then, with every mass set to 25 u, melted the middle of the stack at 5000 K, held it at 3200 K for 4.5 ps, cooled it to 1400 K in 9 ps and then to 100 K, and relaxed it. r²SCAN at 500 eV (PAW, Γ point, dipole correction) then relaxed it for up to 12 steps, towards 0.12 eV/Å. Atoms tagged 0 stayed where the potentials put them, and those tagged 2 moved as one body. The undoped stacks' and crystalline oxides' values were calculated beforehand in the DFT code, with the same PAW files. A threshold shift is the vacuum step of a blank, which is the same stack with a layer of HfO₂, less this stack's. The blank's layer has as many cations as this one. What HSE06 adds to the blank is taken from a blank with eight. No cell was tested for whether bonds still join the silica to the hafnia.", "check_against_measurements": "At this dose the method failed its check. With La, Al and Y, mean shifts from the blank were 0.165 V off, where predicting no shift gives 0.166, though the three came out in the measured order. From the stack with no layer, which wasn't the check's zero, they were 0.05 V off. The measured values were interpolated or scaled from other doses, and the other elements and quantities are unchecked at this one. No measured shift was compared for Ge. Measured with Sr alone, in other stacks: the most negative of five caps of unknown dose (Kirsch et al., Applied Physics Letters, 2008), whose shifts were 0.25 to 0.6 V in size (Sivasubramani et al., VLSI Symposium 2007).", "limits": "There is no silicon channel, gate metal or fixed charge, and the layer was put at the interface by hand. The potentials have no explicit long-range electrostatics. PET-MAD's energies favour large dipoles more than r²SCAN's do, so it probably exaggerates differences between layers. The slab's free faces can set its gap. The melt's height is fixed by an assumed volume for each oxide, which the added thickness mostly repeats.", "note": "This is one small glass. Its step scatters from glass to glass by 0.6 to 1.2 V, depending on the layer, so only the mean of many is a prediction. A state's shares are as the DFT code divides it among the atoms, and another division would give other shares.", "zero_of_the_shifts": "The blank only adds HfO₂ to HfO₂, which should shift nothing, yet its vacuum step lies 0.21 ± 0.05 V from that of the stack with no layer, for an unknown cause. So the zero of these shifts is unsure by about that much, and those from the blank were mostly more negative than the measured ones.", "threshold_shift_of_all_cells_V": {"mean": -0.44, "standard_error": 0.072, "cells": 128, "mean_from_the_stack_with_no_layer": -0.226}, "r2SCAN": {"vacuum_step_hafnia_less_silica_eV": -1.082, "slab_gap_eV": 4.161, "highest_filled_state_shares": {"O": 0.94, "Si": 0.04, "Hf": 0.01, "Ge": 0.0, "Sr": 0.01}, "lowest_empty_state_shares": {"O": 0.4, "Si": 0.0, "Hf": 0.59, "Ge": 0.0, "Sr": 0.0}, "threshold_shift_V": -0.586, "largest_force_left_eV_per_angstrom": 0.067, "dopants": {"Ge": {"effective_coordination_number": 3.88, "oxygen_bond_angstrom": 1.75, "share_of_its_oxygens_on_Si": 0.38, "share_of_its_oxygens_on_Hf": 0.62}, "Sr": {"effective_coordination_number": 5.04, "oxygen_bond_angstrom": 2.512, "share_of_its_oxygens_on_Si": 0.82, "share_of_its_oxygens_on_Hf": 0.27}}, "Si_O_Si_bridges": 40, "oxygens_on_one_Si": 16, "O_O_bonds": 0}, "structure_from_the_learned_potentials": {"cell_angstrom": [10.5, 10.5, 28.0], "elements": "O O O Si O O Si O O Si Si Si O O Si Si O Si O Si O Si Si Si O O Si O Si O O O Si Si O O Si O O Si O O Si O O O O O O O O O O Si O Si Si O O Si O O O O O O O O Si O O O O O O O Hf Hf Hf Hf Hf Hf O Hf O Hf O O O O Hf O Hf O O O Hf O O Hf O O O O O O Hf Hf O O O O Hf Hf O O O O O O O O O O Hf O O O O O Hf Hf Hf Hf O Hf O Hf O O O O O Hf O Ge Sr O Ge O O O O Sr", "tags": "1001000010000011101111011111001000101000010000101111001100011000011101012112222121111112122211222211221111112121212121112122212122112222121212211111111111", "positions_angstrom": [[10.021, 9.932, 10.798], [1.394, 6.51, 7.532], [8.62, 4.161, 5.275], [9.829, 5.663, 10.53], [8.257, 10.079, 8.814], [5.277, 7.773, 5.746], [3.845, 8.242, 6.314], [9.301, 0.424, 6.713], [5.194, 8.437, 10.166], [4.896, 7.31, 9.025], [1.675, 0.043, 8.9], [8.517, 4.153, 8.402], [9.757, 8.275, 7.446], [2.667, 0.768, 7.863], [8.463, 10.056, 10.43], [7.026, 2.245, 11.25], [5.666, 1.848, 12.052], [6.628, 7.547, 6.6], [4.339, 5.992, 9.761], [0.965, 9.674, 11.504], [4.024, 2.208, 10.011], [5.778, 8.308, 16.534], [4.367, 3.67, 6.317], [6.248, 8.148, 11.397], [7.681, 8.793, 11.051], [0.593, 4.742, 10.851], [8.513, 4.546, 13.066], [9.135, 5.776, 12.115], [2.022, 5.938, 6.149], [6.277, 7.185, 8.167], [5.694, 8.628, 12.806], [3.202, 4.806, 6.183], [3.911, 0.792, 6.852], [8.727, 9.536, 7.364], [6.536, 2.615, 9.699], [3.847, 7.892, 7.918], [10.355, 8.595, 15.906], [3.892, 2.138, 5.894], [4.679, 3.568, 7.907], [0.535, 7.675, 8.252], [0.061, 2.708, 6.443], [7.922, 3.363, 12.077], [7.195, 4.681, 5.945], [7.486, 8.92, 6.532], [1.434, 8.998, 8.496], [0.747, 5.16, 5.432], [1.069, 9.222, 16.909], [3.81, 9.864, 6.072], [10.329, 6.971, 9.618], [7.998, 0.96, 11.092], [5.673, 7.121, 15.367], [2.948, 2.627, 12.363], [7.202, 4.192, 7.483], [10.064, 4.243, 6.094], [7.429, 4.927, 14.245], [4.851, 5.726, 11.3], [5.148, 2.332, 8.835], [7.341, 6.294, 5.884], [0.371, 0.977, 8.699], [4.301, 2.67, 11.588], [1.998, 0.026, 10.465], [2.702, 7.331, 5.56], [9.688, 4.899, 7.545], [8.979, 2.593, 8.519], [5.714, 4.137, 5.467], [1.284, 8.21, 11.903], [4.976, 4.17, 11.537], [8.545, 4.943, 9.788], [9.943, 1.676, 7.567], [3.842, 6.371, 12.405], [5.21, 1.019, 7.848], [6.426, 9.739, 16.128], [9.936, 0.916, 22.725], [9.828, 2.089, 18.798], [10.011, 4.531, 19.097], [1.187, 3.309, 20.71], [2.94, 4.726, 21.191], [1.187, 2.064, 22.297], [8.193, 7.308, 22.301], [10.096, 0.698, 17.361], [6.439, 4.727, 21.19], [8.21, 8.61, 18.553], [2.858, 6.651, 14.998], [8.036, 3.194, 18.514], [3.115, 9.161, 13.798], [1.111, 3.113, 18.689], [6.442, 2.066, 19.056], [8.198, 8.558, 20.718], [4.413, 1.422, 17.543], [1.189, 5.837, 20.91], [9.94, 9.972, 21.203], [1.191, 8.558, 20.717], [2.681, 5.344, 16.357], [10.424, 1.8, 15.619], [9.943, 8.605, 22.68], [2.938, 8.607, 22.673], [8.188, 2.061, 22.295], [2.937, 3.359, 22.666], [6.38, 3.237, 16.808], [6.602, 5.12, 16.071], [9.938, 3.357, 22.671], [4.688, 0.588, 20.907], [10.003, 9.795, 19.038], [9.104, 9.318, 16.69], [0.746, 4.159, 16.84], [6.74, 9.92, 18.914], [3.066, 10.48, 17.195], [4.302, 7.674, 13.872], [4.69, 5.841, 20.902], [1.657, 6.507, 17.781], [6.436, 3.358, 22.661], [2.662, 9.612, 19.014], [2.937, 9.975, 21.2], [6.381, 0.767, 17.437], [2.943, 6.164, 22.719], [6.461, 4.609, 19.065], [8.191, 0.585, 20.911], [10.163, 7.007, 15.84], [4.573, 4.928, 16.807], [2.949, 4.028, 18.809], [2.938, 0.918, 22.722], [9.918, 4.009, 13.851], [1.186, 0.586, 20.912], [4.686, 3.314, 20.707], [6.438, 9.976, 21.199], [9.776, 7.275, 18.719], [6.44, 6.164, 22.718], [2.408, 0.601, 15.419], [8.194, 3.309, 20.709], [8.191, 5.838, 20.907], [10.069, 5.777, 17.466], [4.944, 3.426, 18.443], [4.687, 2.064, 22.291], [4.692, 7.311, 22.297], [9.939, 6.162, 22.723], [9.94, 4.724, 21.195], [1.556, 1.361, 17.869], [1.19, 7.309, 22.302], [1.995, 4.126, 14.76], [6.441, 8.606, 22.671], [4.263, 8.789, 16.923], [4.69, 8.563, 20.715], [6.436, 0.918, 22.72], [1.191, 8.265, 18.725], [6.842, 7.479, 17.52], [0.493, 3.329, 15.126], [0.969, 2.404, 11.191], [0.267, 9.22, 14.506], [1.756, 10.148, 14.151], [8.353, 4.85, 17.034], [6.295, 6.49, 11.436], [1.059, 0.341, 12.705], [8.212, 1.459, 17.164], [1.358, 6.048, 12.917]]}, "structure_after_r2SCAN": {"cell_angstrom": [10.5, 10.5, 28.0], "elements": "O O O Si O O Si O O Si Si Si O O Si Si O Si O Si O Si Si Si O O Si O Si O O O Si Si O O Si O O Si O O Si O O O O O O O O O O Si O Si Si O O Si O O O O O O O O Si O O O O O O O Hf Hf Hf Hf Hf Hf O Hf O Hf O O O O Hf O Hf O O O Hf O O Hf O O O O O O Hf Hf O O O O Hf Hf O O O O O O O O O O Hf O O O O O Hf Hf Hf Hf O Hf O Hf O O O O O Hf O Ge Sr O Ge O O O O Sr", "tags": "1001000010000011101111011111001000101000010000101111001100011000011101012112222121111112122211222211221111112121212121112122212122112222121212211111111111", "positions_angstrom": [[10.041, 9.89, 10.737], [1.394, 6.51, 7.532], [8.62, 4.161, 5.275], [9.796, 5.698, 10.508], [8.257, 10.079, 8.814], [5.277, 7.773, 5.746], [3.845, 8.242, 6.314], [9.301, 0.424, 6.713], [5.201, 8.459, 10.142], [4.896, 7.31, 9.025], [1.675, 0.043, 8.9], [8.517, 4.153, 8.402], [9.757, 8.275, 7.446], [2.667, 0.768, 7.863], [8.478, 10.063, 10.424], [7.068, 2.266, 11.235], [5.718, 1.879, 12.055], [6.628, 7.547, 6.6], [4.332, 6.012, 9.79], [0.969, 9.747, 11.492], [4.037, 2.246, 10.036], [5.623, 8.622, 16.49], [4.367, 3.67, 6.317], [6.242, 8.183, 11.385], [7.685, 8.815, 11.057], [0.554, 4.775, 10.856], [8.448, 4.669, 12.996], [9.077, 5.888, 12.043], [2.022, 5.938, 6.149], [6.277, 7.185, 8.167], [5.661, 8.7, 12.768], [3.202, 4.806, 6.183], [3.911, 0.792, 6.852], [8.727, 9.536, 7.364], [6.544, 2.614, 9.687], [3.847, 7.892, 7.918], [10.21, 8.929, 15.807], [3.892, 2.138, 5.894], [4.679, 3.568, 7.907], [0.535, 7.675, 8.252], [0.061, 2.708, 6.443], [7.934, 3.42, 12.044], [7.195, 4.681, 5.945], [7.486, 8.92, 6.532], [1.434, 8.998, 8.496], [0.747, 5.16, 5.432], [0.918, 9.537, 16.832], [3.81, 9.864, 6.072], [10.331, 6.99, 9.613], [8.038, 0.979, 11.083], [5.56, 7.404, 15.339], [3.014, 2.613, 12.418], [7.202, 4.192, 7.483], [10.064, 4.243, 6.094], [7.316, 5.076, 14.118], [4.842, 5.774, 11.339], [5.148, 2.332, 8.835], [7.341, 6.294, 5.884], [0.371, 0.977, 8.699], [4.353, 2.696, 11.623], [2.036, 0.04, 10.448], [2.702, 7.331, 5.56], [9.688, 4.899, 7.545], [8.979, 2.593, 8.519], [5.714, 4.137, 5.467], [1.332, 8.31, 11.954], [4.975, 4.217, 11.583], [8.523, 4.964, 9.769], [9.943, 1.676, 7.567], [3.844, 6.455, 12.432], [5.21, 1.019, 7.848], [6.274, 10.058, 16.074], [9.793, 1.295, 22.622], [9.703, 2.414, 18.736], [9.852, 4.878, 18.995], [1.044, 3.688, 20.607], [2.796, 5.106, 21.088], [1.044, 2.443, 22.194], [8.049, 7.688, 22.198], [9.971, 1.024, 17.288], [6.296, 5.107, 21.087], [8.055, 8.986, 18.462], [2.728, 6.894, 14.944], [7.915, 3.538, 18.438], [3.114, 9.472, 13.727], [0.952, 3.452, 18.598], [6.325, 2.414, 18.958], [8.055, 8.937, 20.615], [4.282, 1.755, 17.485], [1.045, 6.216, 20.807], [9.796, 10.352, 21.1], [1.047, 8.938, 20.614], [2.547, 5.603, 16.323], [10.346, 2.008, 15.498], [9.8, 8.984, 22.577], [2.795, 8.986, 22.57], [8.045, 2.441, 22.192], [2.793, 3.738, 22.563], [6.222, 3.479, 16.674], [6.458, 5.327, 15.924], [9.794, 3.737, 22.568], [4.544, 0.968, 20.804], [9.877, 10.139, 18.947], [8.964, 9.677, 16.579], [0.542, 4.453, 16.737], [6.628, 10.328, 18.821], [2.944, 10.819, 17.131], [4.187, 7.896, 13.828], [4.547, 6.22, 20.799], [1.465, 6.807, 17.676], [6.293, 3.737, 22.558], [2.511, 9.946, 18.926], [2.793, 10.354, 21.097], [6.275, 1.158, 17.296], [2.8, 6.543, 22.616], [6.314, 4.945, 18.946], [8.047, 0.964, 20.808], [9.959, 7.347, 15.743], [4.451, 5.2, 16.704], [2.793, 4.384, 18.662], [2.795, 1.298, 22.619], [9.842, 4.255, 13.845], [1.043, 0.966, 20.81], [4.542, 3.694, 20.604], [6.294, 10.355, 21.096], [9.614, 7.62, 18.61], [6.297, 6.544, 22.615], [2.33, 0.895, 15.333], [8.051, 3.688, 20.606], [8.047, 6.217, 20.804], [9.894, 6.125, 17.358], [4.797, 3.746, 18.348], [4.543, 2.444, 22.188], [4.548, 7.69, 22.194], [9.796, 6.542, 22.62], [9.796, 5.103, 21.092], [1.429, 1.709, 17.764], [1.047, 7.689, 22.199], [1.941, 4.324, 14.747], [6.298, 8.986, 22.568], [4.098, 9.092, 16.836], [4.546, 8.942, 20.612], [6.292, 1.297, 22.617], [1.033, 8.591, 18.637], [6.669, 7.859, 17.523], [0.414, 3.553, 15.081], [1.162, 2.488, 11.056], [0.211, 9.501, 14.418], [1.714, 10.405, 14.081], [8.175, 5.17, 16.932], [6.289, 6.53, 11.444], [0.998, 0.503, 12.596], [8.117, 1.834, 17.064], [1.319, 6.138, 12.874]]}, "run_times": ["melt and quench of 2 cells with the learned potential PET-MAD, 64 runs (154 atoms): 1,842 to 5,367 s each on 4 vCPUs (AMD EPYC, Intel Xeon).", "r²SCAN relaxation, 128 runs (154 atoms): 109 to 813 s each on 16 vCPUs (AMD EPYC, Intel Xeon).", "HSE06 single point, 4 runs (154 atoms): 447 to 645 s each on 16 vCPUs (AMD EPYC)."]}